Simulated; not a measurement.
{"formula": "TlCu3S2", "space_group": "C2/m", "property": "Bader charges", "method": {"name": "r²SCAN, with Bader's analysis of the density", "program": "our DFT code", "known_error": "In our tests on over 100 crystals, our DFT code's and VASP's mean charges of an element differed by 0.01 e in the median, and by about 0.3 e at most, in perchlorates, where our DFT code's match a calculation with all the electrons."}, "notes": ["A Bader charge is not an oxidation state: in a salt it's usually smaller, and in an alloy it also counts how the atoms share the space.", "Our own script averages the atoms' charges, and gives any maximum of the density on a bond between two like atoms of a non-metal or metalloid to those atoms.", "The values leave out spin–orbit coupling.", "The remaining notes are on the crystal's structure and ground state.", "r²SCAN puts Cu's and Ag's filled d levels too high, so such a compound's gap is typically 0.6 to 1.1 eV too narrow, and can close.", "With spin–orbit coupling a gap in r²SCAN is usually too narrow, so it needn't be nearer the real one than the gap without."], "caution": "The crystal's structure or ground state is in some doubt; see the notes after the results.", "values": {"mean_charges_e": {"Tl": 0.61, "Cu": 0.4, "S": -0.9}, "mean_basin_volumes_Å3": {"Tl": 28.6, "Cu": 12.2, "S": 21.3}}, "structure": {"cell": {"a": 14.425, "b": 3.808, "c": 8.417, "beta": 110.99}, "sites": [["Tl", "4i", 0.1393, 0, 0.0504], ["Cu", "4i", 0.0584, 0, 0.4046], ["Cu", "4i", 0.3131, 0, 0.5769], ["Cu", "4i", 0.4115, 0, 0.3625], ["S", "4i", 0.1865, 0, 0.6678], ["S", "4i", 0.4757, 0, 0.7681]], "relaxed_in": "r²SCAN", "starting_structure": "a calculated one from the Materials Project"}, "ground_state": {"method": "r²SCAN", "program": "our DFT code", "energy_above_hull_meV_per_atom": 9, "magnetic_order": "none"}, "notes_on_the_results": {"notes": ["The remaining notes are on the crystal's structure and ground state.", "Learned potentials relaxed some other structures of this formula and put them higher, and DFT didn't calculate them, so one may still be lower."]}, "run_times": {"this_property": ["Our DFT code, r²SCAN single point with Bader charges (12 atoms, 200 k-points): 36 s on 4 vCPUs (AMD EPYC)."]}}